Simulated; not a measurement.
{"material": "amorphous SiO₂/largely crystalline HfO₂ with an oxide layer of 75% Ac and 25% Pm", "family": "dipole layers between amorphous silica and largely crystalline hafnia", "design": {"dopant": "Ac", "codopant": "Pm", "share": 25}, "added_cations_1e14_per_cm2": {"Ac": 5.44, "Pm": 1.81}, "method": "Learned potentials made this structure. NEP89 quenched the two films, and PET-MAD relaxed them, and then, with every mass set to 25 u, melted the middle of the stack at 5000 K, held it at 3200 K for 4.5 ps, cooled it to 1400 K in 9 ps and then to 100 K, and relaxed it. r²SCAN in our DFT code at 500 eV (PAW, Γ point, dipole correction) then relaxed it for up to 12 steps, towards 0.12 eV/Å. Atoms tagged 0 stayed where the potentials put them, and those tagged 2 moved as one body. The undoped stacks' and crystalline oxides' values were calculated beforehand in our DFT code, with the same PAW files. A threshold shift is the vacuum step of a blank, which is the same stack with a layer of HfO₂, less this stack's. The learned potential is poor for open 4f shells, so it melted La in place of Pm, and only the DFT relaxation tells the two apart. There Pm is trivalent, with its 4f electrons held in the core, so their levels are left out of the gap.", "check_against_measurements": "This method missed its check: for six elements, differences between mean shifts were 0.32 V off, where 0.25 was allowed and predicting no change gives 0.44. That supports a large change's direction, and not its size. The other quantities are unchecked. No measured shift was compared for Ac. No measured shift was compared for Pm.", "limits": "There is no silicon channel, gate metal or fixed charge, and the layer was put at the interface by hand. The potentials have no explicit long-range electrostatics. PET-MAD's energies favour large dipoles more than r²SCAN's do, so it probably exaggerates differences between layers. The slab's free faces can set its gap. The melt's height is fixed by an assumed volume for each oxide, which the added thickness mostly repeats.", "note": "This is one small glass. Its step scatters from glass to glass by 0.6 to 1.2 V, depending on the layer, so only the mean of many is a prediction. A state's shares are as our DFT code divides it among the atoms, and another division would give other shares.", "caution": "Some of these results are doubtful; see the notes after them.", "zero_of_the_shifts": "The blank only adds HfO₂ to HfO₂, which should shift nothing, yet its vacuum step lies 0.26 ± 0.05 V from that of the stack with no layer, for an unknown cause. So the zero of these shifts is unsure by about that much, and those from the blank were mostly more negative than the measured ones.", "threshold_shift_of_all_cells_V": {"mean": -0.536, "standard_error": 0.059, "cells": 127, "mean_from_the_stack_with_no_layer": -0.267}, "r2SCAN": {"vacuum_step_hafnia_less_silica_eV": -0.241, "slab_gap_eV": 3.937, "highest_filled_state_shares": {"O": 0.94, "Si": 0.0, "Hf": 0.06, "Ac": 0.0, "Pm": 0.0}, "lowest_empty_state_shares": {"O": 0.64, "Si": 0.07, "Hf": 0.07, "Ac": 0.11, "Pm": 0.11}, "threshold_shift_V": -1.449, "largest_force_left_eV_per_angstrom": 0.208, "dopants": {"Ac": {"effective_coordination_number": 5.89, "oxygen_bond_angstrom": 2.543, "share_of_its_oxygens_on_Si": 0.31, "share_of_its_oxygens_on_Hf": 0.69}, "Pm": {"effective_coordination_number": 4.73, "oxygen_bond_angstrom": 2.332, "share_of_its_oxygens_on_Si": 0.33, "share_of_its_oxygens_on_Hf": 0.56}}, "Si_O_Si_bridges": 43, "oxygens_on_one_Si": 10, "O_O_bonds": 0}, "structure_from_the_learned_potentials": {"cell_angstrom": [10.5, 10.5, 30.0], "elements": "O O O O O O O O O Si O O Si Si O Si Si Si O O O O O O O Si O O O O O Si O O O O O O O O O O Si Si Si O Si O O O Si O O O Si Si O O Si Si Si O Si O Si Si O O Si O Si Si O Hf O O O O O O O Hf Hf O O O Hf Hf O Hf O O O Hf Hf O Hf O O O Hf O O O O O O Hf O O O O Hf O O Hf O Hf Hf O O O O Hf O Hf O O O O O Hf O Hf Hf O Hf Hf O Hf O Hf O O O Ac Pm O O O Ac O O O Ac Pm O O Ac O O O Ac Ac", "tags": "10010001001010111010110111011000110111100011001000000010111011111011000022212112122111212112221111111212121121222111112212211211122222122122212211111111111111111111", "positions_angstrom": [[2.398, 10.336, 10.366], [7.977, 2.748, 6.974], [0.426, 9.484, 7.556], [2.204, 2.36, 10.387], [2.584, 2.646, 5.846], [4.185, 0.449, 6.308], [9.515, 9.741, 5.37], [1.62, 5.722, 9.987], [2.039, 4.202, 7.873], [7.746, 1.691, 8.17], [8.172, 7.428, 12.479], [6.371, 1.012, 7.713], [2.828, 1.157, 9.508], [0.568, 9.525, 5.93], [4.218, 6.177, 16.182], [5.441, 5.607, 9.677], [1.299, 5.349, 11.52], [9.56, 9.828, 8.344], [6.308, 10.024, 10.311], [1.297, 8.131, 5.432], [8.586, 6.034, 10.268], [4.462, 1.312, 9.507], [8.597, 4.931, 5.733], [7.178, 9.851, 15.175], [7.278, 2.003, 9.694], [1.088, 2.293, 11.571], [0.085, 3.268, 6.345], [5.159, 7.997, 14.346], [5.941, 7.202, 9.71], [8.351, 9.051, 7.589], [9.152, 0.88, 8.174], [5.559, 10.349, 6.966], [4.987, 5.377, 13.823], [8.529, 4.834, 12.682], [2.138, 6.81, 7.608], [1.523, 1.684, 12.989], [9.598, 9.601, 9.943], [5.142, 5.08, 11.196], [0.666, 3.86, 11.716], [9.245, 4.48, 8.316], [2.243, 1.184, 7.999], [7.773, 6.522, 7.684], [8.92, 6.17, 11.856], [3.176, 9.65, 11.642], [9.147, 3.828, 6.808], [1.614, 5.299, 5.55], [4.193, 4.834, 12.52], [8.038, 7.598, 5.347], [1.598, 0.23, 5.597], [6.657, 4.666, 8.943], [1.607, 3.85, 6.354], [4.051, 5.562, 8.866], [10.165, 6.702, 6.713], [6.602, 9.758, 5.826], [5.949, 1.14, 10.151], [1.216, 6.734, 6.273], [8.212, 0.287, 12.049], [6.759, 6.342, 15.765], [5.409, 8.752, 9.692], [2.69, 1.112, 6.43], [5.361, 6.537, 14.979], [10.438, 9.528, 12.413], [9.647, 10.409, 11.378], [4.26, 8.691, 10.848], [4.705, 1.79, 12.79], [8.066, 5.465, 8.864], [2.426, 8.837, 12.749], [10.241, 1.463, 11.133], [8.619, 6.443, 6.311], [5.19, 9.317, 8.198], [2.451, 5.576, 8.621], [8.099, 9.102, 5.977], [5.616, 4.002, 22.836], [4.146, 7.503, 24.223], [2.851, 2.256, 24.598], [1.68, 5.785, 20.973], [5.293, 9.252, 24.649], [7.28, 5.865, 20.772], [3.987, 2.554, 20.094], [8.146, 4.004, 22.646], [6.865, 2.281, 20.899], [6.733, 5.752, 23.127], [1.482, 2.256, 23.123], [2.081, 9.184, 20.974], [10.224, 7.787, 14.986], [4.681, 2.205, 17.314], [1.483, 9.254, 23.121], [3.065, 7.278, 20.506], [0.044, 2.252, 24.65], [2.877, 0.71, 20.572], [9.612, 3.985, 19.631], [2.852, 9.257, 24.596], [2.85, 5.758, 24.597], [4.146, 0.502, 24.226], [7.881, 3.965, 20.515], [9.897, 9.961, 18.016], [2.651, 4.024, 20.433], [6.574, 0.356, 18.105], [7.445, 7.954, 18.66], [1.391, 2.023, 16.645], [0.902, 9.115, 14.128], [2.896, 7.504, 22.639], [6.928, 9.157, 20.963], [5.291, 5.752, 24.648], [4.653, 0.187, 19.861], [8.101, 5.755, 24.602], [9.361, 5.258, 17.159], [0.657, 2.041, 14.797], [0.366, 4.005, 22.837], [6.739, 3.756, 18.804], [0.367, 7.505, 22.836], [0.045, 9.254, 24.649], [9.397, 7.504, 24.228], [1.549, 3.892, 18.71], [1.573, 2.273, 20.99], [0.18, 5.51, 18.501], [1.52, 6.056, 16.969], [0.545, 9.095, 19.414], [4.145, 4.002, 24.227], [8.146, 0.504, 22.644], [9.728, 9.27, 20.819], [8.102, 2.256, 24.603], [8.148, 7.503, 22.644], [5.681, 1.986, 19.075], [4.889, 7.655, 20.014], [6.734, 2.254, 23.128], [10.015, 7.204, 19.323], [2.148, 7.875, 18.78], [4.696, 8.602, 17.515], [2.896, 0.504, 22.64], [5.618, 0.504, 22.836], [9.399, 0.503, 24.227], [0.368, 0.504, 22.832], [1.481, 5.756, 23.123], [8.393, 7.834, 20.579], [5.293, 2.253, 24.653], [6.734, 9.254, 23.126], [5.876, 9.236, 19.238], [5.62, 7.503, 22.835], [9.396, 4.003, 24.23], [8.102, 9.256, 24.601], [2.927, 7.641, 16.917], [2.894, 4.004, 22.642], [0.043, 5.754, 24.651], [5.592, 1.654, 14.111], [7.952, 2.548, 12.89], [8.66, 8.815, 16.513], [2.708, 5.485, 12.335], [2.4, 8.98, 15.651], [5.834, 1.886, 11.596], [10.451, 1.853, 18.474], [3.991, 0.373, 12.438], [1.444, 3.97, 14.835], [0.022, 0.126, 15.013], [10.021, 5.381, 14.912], [6.796, 9.051, 13.029], [3.778, 5.409, 19.436], [3.957, 3.225, 12.732], [2.944, 3.894, 16.66], [0.092, 6.299, 12.083], [1.636, 0.355, 19.079], [9.372, 2.855, 14.709], [6.004, 5.981, 18.273], [5.056, 0.094, 16.046]]}, "structure_after_r2SCAN": {"cell_angstrom": [10.5, 10.5, 30.0], "elements": "O O O O O O O O O Si O O Si Si O Si Si Si O O O O O O O Si O O O O O Si O O O O O O O O O O Si Si Si O Si O O O Si O O O Si Si O O Si Si Si O Si O Si Si O O Si O Si Si O Hf O O O O O O O Hf Hf O O O Hf Hf O Hf O O O Hf Hf O Hf O O O Hf O O O O O O Hf O O O O Hf O O Hf O Hf Hf O O O O Hf O Hf O O O O O Hf O Hf Hf O Hf Hf O Hf O Hf O O O Ac Pm O O O Ac O O O Ac Pm O O Ac O O O Ac Ac", "tags": "10010001001010111010110111011000110111100011001000000010111011111011000022212112122111212112221111111212121121222111112212211211122222122122212211111111111111111111", "positions_angstrom": [[2.384, 10.302, 10.289], [7.977, 2.748, 6.974], [0.426, 9.484, 7.556], [2.34, 2.367, 10.337], [2.584, 2.646, 5.846], [4.185, 0.449, 6.308], [9.515, 9.741, 5.37], [1.595, 5.767, 9.951], [2.039, 4.202, 7.873], [7.746, 1.691, 8.17], [8.307, 7.187, 12.668], [6.371, 1.012, 7.713], [2.892, 1.124, 9.49], [0.568, 9.525, 5.93], [4.725, 6.384, 16.007], [5.458, 5.633, 9.64], [1.324, 5.353, 11.489], [9.56, 9.828, 8.344], [6.35, 9.964, 10.369], [1.297, 8.131, 5.432], [8.552, 6.029, 10.275], [4.532, 1.229, 9.543], [8.597, 4.931, 5.733], [7.347, 10.46, 14.755], [7.267, 1.994, 9.685], [1.162, 2.302, 11.459], [0.085, 3.268, 6.345], [5.66, 7.86, 13.969], [5.957, 7.216, 9.657], [8.351, 9.051, 7.589], [9.152, 0.88, 8.174], [5.559, 10.349, 6.966], [4.96, 5.232, 13.764], [8.54, 4.586, 12.584], [2.138, 6.81, 7.608], [1.517, 1.727, 12.923], [9.587, 9.575, 9.938], [5.204, 5.153, 11.164], [0.747, 3.851, 11.587], [9.245, 4.48, 8.316], [2.243, 1.184, 7.999], [7.773, 6.522, 7.684], [8.927, 5.968, 11.854], [3.147, 9.635, 11.587], [9.147, 3.828, 6.808], [1.614, 5.299, 5.55], [4.18, 4.857, 12.386], [8.038, 7.598, 5.347], [1.598, 0.23, 5.597], [6.657, 4.666, 8.943], [1.607, 3.85, 6.354], [4.051, 5.562, 8.866], [10.165, 6.702, 6.713], [6.602, 9.758, 5.826], [6.012, 1.102, 10.242], [1.216, 6.734, 6.273], [8.259, 0.504, 11.914], [7.134, 5.95, 15.317], [5.41, 8.751, 9.698], [2.69, 1.112, 6.43], [5.733, 6.431, 14.671], [10.291, 9.605, 12.481], [9.691, 10.51, 11.31], [4.228, 8.677, 10.799], [4.55, 1.854, 12.69], [8.066, 5.465, 8.864], [2.329, 8.852, 12.666], [10.45, 1.398, 10.884], [8.619, 6.443, 6.311], [5.19, 9.317, 8.198], [2.451, 5.576, 8.621], [8.099, 9.102, 5.977], [6.297, 4.278, 22.541], [4.828, 7.779, 23.928], [3.532, 2.532, 24.303], [2.332, 6.03, 20.69], [5.974, 9.528, 24.354], [7.946, 6.165, 20.484], [4.708, 2.808, 19.981], [8.827, 4.28, 22.351], [7.551, 2.555, 20.626], [7.414, 6.028, 22.832], [2.163, 2.531, 22.828], [2.72, 9.46, 20.708], [10.165, 8.178, 15.083], [5.193, 2.601, 17.187], [2.165, 9.53, 22.826], [3.719, 7.532, 20.23], [0.726, 2.528, 24.355], [3.559, 0.967, 20.283], [10.336, 4.3, 19.533], [3.533, 9.533, 24.301], [3.531, 6.034, 24.302], [4.828, 0.778, 23.931], [8.536, 4.265, 20.236], [10.422, 10.372, 17.977], [3.344, 4.29, 20.121], [7.192, 0.622, 17.742], [8.078, 8.296, 18.288], [1.933, 2.202, 16.308], [0.946, 9.331, 14.15], [3.578, 7.78, 22.344], [7.576, 9.456, 20.652], [5.972, 6.028, 24.354], [5.275, 0.471, 19.439], [8.782, 6.031, 24.308], [9.774, 5.525, 17.191], [0.792, 2.364, 14.712], [1.047, 4.281, 22.542], [7.399, 4.032, 18.55], [1.048, 7.781, 22.541], [0.726, 9.53, 24.354], [10.078, 7.78, 23.934], [2.252, 4.189, 18.399], [2.223, 2.52, 20.662], [0.792, 5.791, 18.298], [2.042, 6.321, 16.721], [1.165, 9.366, 19.18], [4.826, 4.278, 23.932], [8.828, 0.78, 22.349], [10.398, 9.48, 20.639], [8.784, 2.532, 24.309], [8.829, 7.779, 22.35], [6.327, 2.288, 18.822], [5.534, 7.963, 19.761], [7.415, 2.53, 22.834], [10.654, 7.493, 19.09], [2.747, 8.099, 18.546], [5.221, 8.814, 17.237], [3.577, 0.78, 22.345], [6.3, 0.78, 22.542], [10.08, 0.778, 23.932], [1.049, 0.78, 22.538], [2.163, 6.032, 22.828], [9.025, 8.109, 20.274], [5.974, 2.529, 24.358], [7.416, 9.53, 22.831], [6.508, 9.482, 18.95], [6.302, 7.779, 22.54], [10.078, 4.279, 23.935], [8.783, 9.532, 24.306], [3.414, 7.85, 16.667], [3.575, 4.28, 22.347], [0.725, 6.03, 24.356], [5.186, 1.99, 14.146], [7.772, 2.403, 13.434], [8.972, 9.785, 16.39], [2.748, 5.596, 12.244], [2.644, 9.185, 15.5], [5.865, 1.816, 11.697], [11.202, 2.186, 18.425], [3.896, 0.409, 12.367], [1.402, 4.268, 14.627], [0.096, 0.386, 15.028], [9.775, 5.653, 14.86], [7.267, 9.079, 12.932], [4.498, 5.704, 19.259], [3.819, 3.27, 12.406], [3.351, 4.187, 16.122], [0.084, 6.217, 12.069], [2.391, 0.555, 18.754], [9.441, 3.002, 14.974], [6.633, 6.221, 17.926], [5.155, 0.451, 16.03]]}, "notes_on_the_results": {"known_limit": "Where our DFT code holds a lanthanide's 4f shell in the core, it uses pslibrary's PAW files with an added f projector. That projector was set by agreement with VASP, so a repeat in VASP isn't wholly independent. "}, "run_times": ["melt and quench of 2 cells with the learned potential PET-MAD, 64 runs (164 atoms): 2,032 to 6,404 s each on 4 vCPUs (AMD EPYC, Intel Xeon).", "r²SCAN relaxation in our DFT code, 127 runs (164 atoms): 385 to 2,608 s each on 16 vCPUs (AMD EPYC, Intel Xeon).", "HSE06 single point in our DFT code, 4 runs (164 atoms): 927 to 1,540 s each on 16 vCPUs (AMD EPYC)."]}